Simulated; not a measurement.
{"formula": "K2AgSb", "space_group": "Cmcm", "property": "Bader charges", "method": {"name": "r²SCAN+rVV10, with Bader's analysis of the density", "program": "our DFT code", "known_error": "In our tests on over 100 crystals, our DFT code's and VASP's mean charges of an element differed by 0.01 e in the median, and by about 0.3 e at most, in perchlorates, where our DFT code's match a calculation with all the electrons."}, "notes": ["A Bader charge is not an oxidation state: in a salt it's usually smaller, and in an alloy it also counts how the atoms share the space.", "Our own script averages the atoms' charges, and gives any maximum of the density on a bond between two like atoms of a non-metal or metalloid to those atoms.", "The values leave out spin–orbit coupling.", "The remaining notes are on the crystal's structure and ground state.", "The gap in r²SCAN+rVV10 is typically 20 to 30% too narrow, by our tests."], "structure": {"cell": {"a": 10.384, "b": 8.283, "c": 6.199}, "sites": [["K", "8g", 0.1719, 0.3526, 0.25], ["Ag", "4a", 0, 0, 0], ["Sb", "4c", 0, 0.7338, 0.25]], "relaxed_in": "r²SCAN+rVV10", "starting_structure": "a measured one from the Crystallography Open Database"}, "values": {"mean_charges_e": {"K": 0.74, "Ag": -0.35, "Sb": -1.14}, "mean_basin_volumes_Å3": {"K": 24.1, "Ag": 34.1, "Sb": 51.0}}, "ground_state": {"method": "r²SCAN+rVV10", "program": "our DFT code", "energy_above_hull_meV_per_atom": 0, "magnetic_order": "none"}, "repeats": [{"of": "Bader's analysis", "report": ["The program critic2 divided VASP's r²SCAN+rVV10 density of our DFT code's structure among the atoms by Bader's method.", "Bader charges, in e, as each element's mean: K +0.74, Ag −0.36 and Sb −1.12."]}], "notes_on_the_results": {"notes": ["The remaining notes are on the crystal's structure and ground state.", "The crystal's relaxation began in space group C222_1 with 8 atoms in the primitive cell, and ended within 0.03 Å of the higher symmetry of space group Cmcm."]}, "run_times": {"this_property": ["Our DFT code, r²SCAN+rVV10 single point with Bader charges (8 atoms, 144 k-points): 22 s on 4 vCPUs (AMD EPYC)."]}}